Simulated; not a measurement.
{"formula": "GdYN2", "space_group": "R-3m", "property": "magnetic ground state among collinear orders", "method": {"name": "r²SCAN", "program": "dft", "known_error": "On compounds whose moments are Gd's in our tests, it told rightly whether a magnet has a net moment or is an antiferromagnet in 74 of 88, and gave a net moment to 14 of the 68 antiferromagnets. Its competing phases and elements may have used any of our builds. Put on one zero, their energies agreed within 0.13 meV per atom in nine of ten, but about one magnetic run in fifty ended in another state."}, "notes": ["The moments are spins alone, and a site's is that within a sphere whose radius is about 0.4 of its atom's shortest bond.", "r²SCAN can choose the wrong magnetic order in a metal."], "caution": "Some of these results are doubtful; see the notes after them.", "structure": {"cell": {"a": 3.489, "c": 17.107}, "sites": [["Gd", "3a", 0, 0, 0], ["Y", "3b", 0, 0, 0.5], ["N", "6c", 0, 0, 0.2489]], "relaxed_in": "r²SCAN", "starting_structure": "a calculated one from the Alexandria database"}, "values": {"magnetic_order": "ferromagnetic", "kind_of_order_is_decided_in_this_method": false, "net_moment_μB_per_formula_unit": 7.0, "magnetisation_T": 1.36, "site_moments_μB": {"Gd": 6.92, "N": -0.06}, "list_of_orders": [{"order": "parallel spins", "energy_meV_per_magnetic_atom": 0}, {"order": "spins opposed in none of the Gd–Gd pairs at 3.49 Å and half at 6.05 Å", "energy_meV_per_magnetic_atom": 0.4}, {"order": "spins opposed in 1/3 of the Gd–Gd pairs at 3.49 Å and 5/12 at 6.05 Å", "energy_meV_per_magnetic_atom": 2.6}, {"order": "spins opposed in 2/3 of the Gd–Gd pairs at 3.49 Å and 2/3 at 6.05 Å", "energy_meV_per_magnetic_atom": 5.2}]}, "ground_state": {"method": "r²SCAN", "program": "dft", "energy_above_hull_meV_per_atom": 3}, "notes_on_the_results": {"notes": ["By their coarse meshes of k-points, the list's energies can be several meV off.", "The magnetic order is undecided, since the lowest states are too close to rank with confidence. One of them has opposed spins and no net moment, and the values are for another.", "This is the lowest state found from seven collinear starts. The list's distances and energies, per Gd, are from rougher runs with fewer k-points, on the structure relaxed from parallel spins. With the full k-points, and relaxed only where that promised a gain, the best other state lies 0.5 meV per Gd higher. The gap depends on the order: in r²SCAN and on the same k-points, another state, with opposed spins and no net moment, has a gap of 0.43 eV. The list leaves out further states, from +5.4 up.", "It is a half-metal, with its gap in the minority spin.", "The ground state's bands, in r²SCAN, touch or overlap only slightly, and that functional can close a real gap."]}}